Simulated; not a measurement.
{"formula": "GdFe4B", "space_group": "P6/mmm", "property": "electric field gradients and quadrupole couplings", "method": {"name": "r²SCAN", "program": "dft", "known_error": "In our tests on 74 crystals, none a known magnet or with a U, 83 quadrupole couplings lay typically 10% from the measured ones, but small ones can be far off, and in four salts with nearly degenerate d orbitals Fe's Mössbauer splittings were mostly 1.6 to 3 times too large."}, "notes": ["The gradients are for atoms at rest. Vzz is the tensor's principal value of largest size. A coupling is the size of eQVzz/h, for the isotope's tabulated quadrupole moment Q (Stone, IAEA, INDC(NDS)-0833, 2021). A site's number counts its element's sites in the structure's order.", "Spin–orbit coupling is left out, which can move the gradients at and beside Gd. In our tests it moved some heavy elements' by next to nothing, and Bi's in Bi₂Se₃ by over half.", "The gradient at Gd1 and Gd2 is less sure than the known error says: in our tests on three metals, Gd's was 0.4 to 1.6 times the measured one.", "The gradients are those of the magnetic state, whose order, uneven filling of the orbitals or slight distortion can give a site a gradient or an asymmetry that the structure's symmetry forbids. Where it makes a site's atoms differ, the largest is given. An NQR line leaves out the hyperfine field of that order, which would split it.", "The remaining notes are on the crystal's structure and ground state.", "r²SCAN can give a metal moments that are too large, or that the real one lacks, and can choose the wrong order."], "caution": "The crystal's structure or ground state is in some doubt; see the notes after the results.", "values": {"sites": {"Gd1": {"Vzz_1e21_V_per_m2": 10.4, "asymmetry": 0.0, "isotope": "155Gd", "quadrupole_coupling_size_MHz": 319, "highest_NQR_line_MHz": 159}, "Gd2": {"Vzz_1e21_V_per_m2": 8.16, "asymmetry": 0.0, "isotope": "155Gd", "quadrupole_coupling_size_MHz": 251, "highest_NQR_line_MHz": 125}, "Fe1": {"Vzz_1e21_V_per_m2": -8.34, "asymmetry": 0.0}, "Fe2": {"Vzz_1e21_V_per_m2": -6.58, "asymmetry": 0.7}, "B": {"Vzz_1e21_V_per_m2": -0.64, "asymmetry": 0.0, "Vzz_axis": "along c", "isotope": "11B", "quadrupole_coupling_size_MHz": 0.629, "highest_NQR_line_MHz": 0.314}}}, "structure": {"cell": {"a": 5.093, "c": 7.072}, "sites": [["Gd", "1a", 0, 0, 0], ["Gd", "1b", 0, 0, 0.5], ["Fe", "2c", "1/3", "2/3", 0], ["Fe", "6i", 0.5, 0, 0.2851], ["B", "2d", "1/3", "2/3", 0.5]], "relaxed_in": "r²SCAN", "starting_structure": "a calculated one from the Materials Project"}, "ground_state": {"method": "r²SCAN", "program": "dft", "energy_above_hull_meV_per_atom": 0, "magnetic_order": "ferrimagnetic"}, "notes_on_the_results": {"notes": ["By Löwdin's projections, B's p orbital along the axis of Vzz holds 1.04 electrons, and the two across it 0.92 each on average. These counts move charge from anions to cations, so they compare only between sites with like neighbours, and to about 0.03 electron. In our tests an imbalance of under 0.2 electron followed the gradient poorly.", "At Gd1, Gd2, Fe1 and Fe2, a coarser mesh of k-points may change the gradient by up to a quarter, or by 0.04 × 10²¹ V/m² where it is small.", "The remaining notes are on the crystal's structure and ground state.", "One compound that might be among its lowest competing phases, Gd₂Fe₇B₇ (from the Materials Project, space group Pccn, with 128 atoms in its primitive cell), went uncalculated, so the energy above the hull may be too low."]}, "run_times": {"this_property": ["r²SCAN single point with electric field gradients, 2 runs (12 atoms, spin-polarised): 25 s (700 k-points) and 49 s (1,521 k-points) on 16 vCPUs (AMD EPYC).", "r²SCAN single point (12 atoms, 700 k-points, spin-polarised): 31 s on 16 vCPUs (AMD EPYC).", "Together these used 28 vCPU-minutes."]}}